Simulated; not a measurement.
{"material": "amorphous SiO₂/largely crystalline HfO₂ with an oxide layer of 50% Dy and 50% Sn", "family": "dipole layers between amorphous silica and largely crystalline hafnia", "design": {"dopant": "Sn", "codopant": "Dy", "share": 50}, "added_cations_1e14_per_cm2": {"Dy": 3.63, "Sn": 3.63}, "method": "Learned potentials made this structure. NEP89 quenched the two films, and PET-MAD relaxed them, and then, with every mass set to 25 u, melted the middle of the stack at 5000 K, held it at 3200 K for 4.5 ps, cooled it to 1400 K in 9 ps and then to 100 K, and relaxed it. r²SCAN in our DFT code at 500 eV (PAW, Γ point, dipole correction) then relaxed it for up to 12 steps, towards 0.12 eV/Å. Atoms tagged 0 stayed where the potentials put them, and those tagged 2 moved as one body. The undoped stacks' and crystalline oxides' values were calculated beforehand in our DFT code, with the same PAW files. A threshold shift is the vacuum step of a blank, which is the same stack with a layer of HfO₂, less this stack's. The learned potential is poor for open 4f shells, so it melted Y in place of Dy, and only the DFT relaxation tells the two apart. There Dy is trivalent, with its 4f electrons held in the core, so their levels are left out of the gap.", "check_against_measurements": "This method missed its check: for six elements, differences between mean shifts were 0.32 V off, where 0.25 was allowed and predicting no change gives 0.44. That supports a large change's direction, and not its size. The other quantities are unchecked. Measured with Dy alone, in other stacks: about −0.25 V from a 1 nm cap, of which an unknown share reached the interface (Van Elshocht et al., Journal of Vacuum Science and Technology B 27, 209, 2009). No measured shift was compared for Sn.", "limits": "There is no silicon channel, gate metal or fixed charge, and the layer was put at the interface by hand. The potentials have no explicit long-range electrostatics. PET-MAD's energies favour large dipoles more than r²SCAN's do, so it probably exaggerates differences between layers. The slab's free faces can set its gap. The melt's height is fixed by an assumed volume for each oxide, which the added thickness mostly repeats.", "note": "This is one small glass. Its step scatters from glass to glass by 0.6 to 1.2 V, depending on the layer, so only the mean of many is a prediction. A state's shares are as our DFT code divides it among the atoms, and another division would give other shares.", "caution": "Some of these results are doubtful; see the notes after them.", "zero_of_the_shifts": "The blank only adds HfO₂ to HfO₂, which should shift nothing, yet its vacuum step lies 0.26 ± 0.05 V from that of the stack with no layer, for an unknown cause. So the zero of these shifts is unsure by about that much, and those from the blank were mostly more negative than the measured ones. This layer's mean shift is negative from the blank and positive from the stack with no layer, so the calculation doesn't show which way it moves a threshold.", "threshold_shift_of_all_cells_V": {"mean": -0.231, "standard_error": 0.069, "cells": 121, "mean_from_the_stack_with_no_layer": 0.03}, "r2SCAN": {"vacuum_step_hafnia_less_silica_eV": -1.812, "slab_gap_eV": 2.849, "highest_filled_state_shares": {"O": 0.94, "Si": 0.0, "Hf": 0.04, "Dy": 0.01, "Sn": 0.0}, "lowest_empty_state_shares": {"O": 0.57, "Si": 0.03, "Hf": 0.02, "Dy": 0.01, "Sn": 0.37}, "threshold_shift_V": 0.844, "largest_force_left_eV_per_angstrom": 0.111, "dopants": {"Dy": {"effective_coordination_number": 5.4, "oxygen_bond_angstrom": 2.251, "share_of_its_oxygens_on_Si": 0.33, "share_of_its_oxygens_on_Hf": 0.71}, "Sn": {"effective_coordination_number": 4.19, "oxygen_bond_angstrom": 1.975, "share_of_its_oxygens_on_Si": 0.53, "share_of_its_oxygens_on_Hf": 0.4}}, "Si_O_Si_bridges": 40, "oxygens_on_one_Si": 16, "O_O_bonds": 0}, "structure_from_the_learned_potentials": {"cell_angstrom": [10.5, 10.5, 29.0], "elements": "O O O Si O O Si O O Si Si Si O O Si Si O Si O Si O Si Si Si O O Si O Si O O O Si Si O O Si O O Si O O Si O O O O O O O O O O Si O Si Si O O Si O O O O O O O O Si O O O O Hf Hf O O O O O O O O Hf Hf O O Hf O O O Hf O O O O Hf Hf O O O O Hf O Hf O O O Hf O Hf Hf O O O O O Hf Hf Hf O O O Hf Hf O O Hf O Hf O O O Hf O Hf O O O O Hf O Hf O O Dy Sn O O O O O Sn O O O Sn O Sn O Dy O Dy O O Dy", "tags": "0110111100111100010000100000110111010111101111010000110011100111100010102121122122212112121111111122221112222122121112211221221112222211211222111111111111111111111111", "positions_angstrom": [[9.99, 1.163, 5.292], [6.868, 1.356, 10.726], [4.526, 4.38, 14.72], [6.334, 0.602, 7.082], [10.12, 8.271, 9.308], [7.394, 3.18, 14.465], [8.184, 2.309, 10.703], [0.11, 9.128, 11.767], [8.33, 4.993, 7.784], [7.31, 4.896, 9.049], [0.123, 1.944, 9.24], [4.462, 8.835, 9.741], [8.251, 9.593, 10.595], [0.407, 3.147, 10.324], [10.016, 8.405, 7.673], [2.273, 7.023, 6.902], [2.165, 5.665, 6.004], [7.33, 6.493, 11.597], [5.89, 4.426, 8.368], [10.462, 2.546, 6.081], [2.137, 4.033, 8.073], [7.879, 7.685, 5.859], [3.953, 3.275, 10.948], [8.198, 4.75, 6.168], [9.816, 9.944, 7.172], [5.176, 10.099, 6.53], [4.969, 8.501, 6.752], [7.59, 0.715, 6.063], [6.863, 1.726, 15.146], [7.039, 6.152, 10.018], [8.616, 7.689, 7.296], [7.866, 3.725, 9.999], [1.222, 4.085, 11.326], [9.462, 8.557, 10.788], [2.608, 6.528, 8.427], [7.445, 5.215, 12.616], [9.007, 10.452, 5.847], [5.262, 3.356, 11.856], [3.871, 4.559, 9.948], [6.974, 10.395, 10.057], [2.566, 0.268, 11.799], [3.49, 7.952, 6.307], [10.008, 6.952, 15.145], [8.757, 7.272, 11.544], [9.172, 1.462, 9.706], [3.761, 1.89, 10.128], [8.546, 9.016, 5.095], [2.599, 3.406, 11.865], [6.987, 0.029, 8.447], [0.841, 7.789, 6.951], [8.214, 6.169, 5.325], [1.482, 3.083, 5.72], [3.874, 7.826, 10.867], [4.448, 7.586, 12.383], [6.249, 7.796, 6.014], [5.566, 3.624, 6.969], [2.56, 5.145, 9.207], [8.859, 8.079, 14.991], [1.311, 0.901, 9.5], [2.477, 4.132, 6.488], [10.492, 2.224, 7.664], [0.637, 4.561, 12.785], [5.672, 9.57, 10.51], [3.324, 9.91, 9.361], [6.034, 7.248, 12.217], [5.664, 2.043, 7.282], [4.088, 3.887, 6.341], [4.992, 8.235, 8.341], [2.725, 0.627, 10.232], [6.736, 4.058, 5.921], [1.496, 5.394, 10.418], [9.41, 3.754, 5.738], [3.494, 0.444, 21.891], [8.905, 3.777, 19.792], [2.081, 5.7, 22.376], [0.275, 7.227, 16.592], [2.424, 9.013, 20.08], [8.702, 2.202, 23.856], [8.704, 9.198, 23.857], [2.253, 5.606, 20.233], [0.966, 0.451, 22.091], [6.217, 3.952, 22.091], [0.644, 9.202, 23.903], [1.0, 8.84, 18.069], [9.998, 0.45, 23.483], [6.303, 9.339, 16.367], [10.161, 2.526, 16.013], [2.082, 9.2, 22.376], [7.284, 3.947, 18.623], [8.703, 5.702, 23.858], [5.447, 1.29, 14.584], [6.456, 5.986, 18.561], [10.16, 9.416, 19.524], [4.787, 2.351, 20.096], [2.052, 0.003, 17.713], [2.185, 2.323, 20.276], [3.448, 7.195, 19.739], [6.101, 2.171, 18.635], [8.746, 7.445, 21.899], [3.452, 9.198, 23.849], [8.746, 0.446, 21.9], [0.644, 2.201, 23.904], [0.98, 1.005, 15.97], [5.205, 7.786, 18.871], [1.014, 5.704, 17.805], [6.218, 0.453, 22.091], [3.493, 3.948, 21.893], [0.965, 3.95, 22.088], [4.746, 7.45, 23.478], [7.88, 5.838, 20.191], [7.334, 9.202, 22.384], [2.08, 2.202, 22.376], [7.551, 9.267, 20.269], [5.892, 2.201, 23.904], [6.671, 5.574, 16.714], [2.075, 9.915, 14.821], [10.261, 9.924, 16.706], [4.745, 0.45, 23.476], [9.998, 3.95, 23.482], [8.339, 9.649, 16.063], [9.808, 4.674, 18.202], [0.967, 7.45, 22.09], [6.219, 7.452, 22.093], [3.459, 3.842, 19.703], [4.746, 3.95, 23.477], [5.892, 5.7, 23.905], [5.156, 0.322, 18.496], [6.412, 9.288, 18.4], [4.26, 8.73, 13.479], [7.332, 2.202, 22.383], [3.451, 2.199, 23.846], [3.453, 5.702, 23.848], [0.646, 5.699, 23.903], [9.998, 7.45, 23.482], [7.538, 2.072, 20.232], [8.968, 7.644, 19.838], [3.495, 7.446, 21.891], [9.99, 2.164, 19.475], [2.453, 7.298, 17.983], [8.743, 3.949, 21.9], [7.333, 5.701, 22.385], [5.892, 9.203, 23.904], [8.987, 0.526, 19.779], [4.768, 5.471, 19.594], [4.627, 3.328, 17.824], [4.303, 10.075, 15.115], [5.97, 4.21, 13.445], [8.799, 2.497, 12.142], [0.179, 6.999, 19.16], [0.381, 1.14, 13.932], [7.984, 0.144, 18.056], [3.622, 6.215, 12.851], [1.986, 5.778, 13.813], [0.675, 7.224, 13.99], [2.769, 1.913, 15.806], [2.032, 5.068, 15.643], [3.447, 3.683, 16.265], [9.539, 5.388, 15.136], [1.216, 10.087, 13.037], [8.052, 0.653, 14.853], [3.229, 0.577, 19.598], [6.893, 2.206, 16.686], [9.75, 3.066, 13.881], [2.315, 4.177, 17.965], [7.813, 7.656, 18.199], [8.282, 4.152, 16.559]]}, "structure_after_r2SCAN": {"cell_angstrom": [10.5, 10.5, 29.0], "elements": "O O O Si O O Si O O Si Si Si O O Si Si O Si O Si O Si Si Si O O Si O Si O O O Si Si O O Si O O Si O O Si O O O O O O O O O O Si O Si Si O O Si O O O O O O O O Si O O O O Hf Hf O O O O O O O O Hf Hf O O Hf O O O Hf O O O O Hf Hf O O O O Hf O Hf O O O Hf O Hf Hf O O O O O Hf Hf Hf O O O Hf Hf O O Hf O Hf O O O Hf O Hf O O O O Hf O Hf O O Dy Sn O O O O O Sn O O O Sn O Sn O Dy O Dy O O Dy", "tags": "0110111100111100010000100000110111010111101111010000110011100111100010102121122122212112121111111122221112222122121112211221221112222211211222111111111111111111111111", "positions_angstrom": [[9.99, 1.163, 5.292], [6.851, 1.334, 10.727], [4.232, 4.184, 14.515], [6.334, 0.602, 7.082], [10.097, 8.253, 9.302], [7.255, 3.04, 14.301], [8.157, 2.288, 10.67], [0.024, 9.103, 11.749], [8.33, 4.993, 7.784], [7.31, 4.896, 9.049], [0.086, 1.928, 9.227], [4.403, 8.823, 9.714], [8.151, 9.507, 10.577], [0.347, 3.167, 10.261], [10.016, 8.405, 7.673], [2.273, 7.023, 6.902], [2.165, 5.665, 6.004], [7.269, 6.505, 11.591], [5.89, 4.426, 8.368], [10.462, 2.546, 6.081], [2.137, 4.033, 8.073], [7.879, 7.685, 5.859], [3.958, 3.198, 10.842], [8.198, 4.75, 6.168], [9.816, 9.944, 7.172], [5.176, 10.099, 6.53], [4.969, 8.501, 6.752], [7.59, 0.715, 6.063], [6.721, 1.56, 14.906], [7.005, 6.147, 10.013], [8.616, 7.689, 7.296], [7.854, 3.712, 9.983], [1.227, 4.026, 11.269], [9.397, 8.512, 10.764], [2.608, 6.528, 8.427], [7.282, 5.227, 12.615], [9.007, 10.452, 5.847], [5.245, 3.267, 11.779], [3.888, 4.534, 9.912], [6.914, 10.378, 10.052], [2.578, 0.259, 11.723], [3.49, 7.952, 6.307], [9.866, 6.723, 14.979], [8.733, 7.215, 11.535], [9.143, 1.424, 9.684], [3.781, 1.832, 9.984], [8.546, 9.016, 5.095], [2.587, 3.275, 11.736], [6.987, 0.029, 8.447], [0.841, 7.789, 6.951], [8.214, 6.169, 5.325], [1.482, 3.083, 5.72], [3.836, 7.79, 10.824], [4.419, 7.602, 12.342], [6.249, 7.796, 6.014], [5.566, 3.624, 6.969], [2.575, 5.141, 9.197], [8.701, 7.829, 14.782], [1.274, 0.895, 9.492], [2.477, 4.132, 6.488], [10.492, 2.224, 7.664], [0.688, 4.459, 12.748], [5.557, 9.636, 10.485], [3.232, 9.843, 9.287], [6.021, 7.362, 12.172], [5.664, 2.043, 7.282], [4.088, 3.887, 6.341], [4.992, 8.235, 8.341], [2.714, 0.603, 10.147], [6.736, 4.058, 5.921], [1.531, 5.37, 10.426], [9.41, 3.754, 5.738], [3.191, 0.208, 21.654], [8.626, 3.536, 19.584], [1.779, 5.465, 22.139], [0.021, 6.972, 16.48], [2.151, 8.783, 19.884], [8.399, 1.966, 23.618], [8.401, 8.962, 23.62], [1.944, 5.376, 19.941], [0.664, 0.215, 21.853], [5.915, 3.716, 21.854], [0.342, 8.966, 23.665], [0.708, 8.597, 17.877], [9.695, 0.214, 23.246], [6.072, 9.124, 16.105], [9.959, 2.335, 15.926], [1.78, 8.964, 22.139], [7.036, 3.722, 18.391], [8.4, 5.466, 23.621], [5.276, 1.19, 14.378], [6.155, 5.736, 18.298], [9.847, 9.184, 19.304], [4.504, 2.086, 19.824], [1.758, -0.217, 17.565], [1.915, 2.083, 20.048], [3.2, 6.978, 19.522], [5.84, 1.957, 18.368], [8.443, 7.209, 21.661], [3.15, 8.962, 23.612], [8.443, 0.21, 21.662], [0.341, 1.966, 23.666], [0.759, 0.809, 15.867], [4.914, 7.556, 18.592], [0.811, 5.462, 17.72], [5.916, 0.217, 21.853], [3.19, 3.712, 21.656], [0.662, 3.715, 21.851], [4.443, 7.215, 23.24], [7.548, 5.612, 19.963], [7.031, 8.966, 22.146], [1.778, 1.966, 22.138], [7.234, 9.035, 20.021], [5.589, 1.965, 23.667], [6.419, 5.317, 16.455], [1.867, 9.748, 14.72], [10.018, 9.704, 16.479], [4.442, 0.214, 23.239], [9.695, 3.714, 23.245], [8.108, 9.411, 15.797], [9.569, 4.469, 18.065], [0.664, 7.214, 21.852], [5.916, 7.216, 21.855], [3.197, 3.603, 19.482], [4.443, 3.714, 23.24], [5.59, 5.464, 23.668], [4.864, 0.106, 18.15], [6.132, 9.058, 18.121], [4.115, 8.734, 13.416], [7.03, 1.966, 22.145], [3.148, 1.963, 23.609], [3.15, 5.466, 23.61], [0.343, 5.464, 23.665], [9.695, 7.214, 23.245], [7.228, 1.828, 19.989], [8.653, 7.404, 19.602], [3.192, 7.21, 21.654], [9.688, 1.915, 19.271], [2.204, 7.082, 17.787], [8.44, 3.713, 21.662], [7.03, 5.466, 22.147], [5.589, 8.967, 23.667], [8.676, 0.28, 19.544], [4.49, 5.26, 19.42], [4.459, 3.24, 17.606], [4.094, 10.068, 15.072], [5.825, 4.167, 13.389], [8.797, 2.48, 12.09], [-0.095, 6.805, 19.005], [0.345, 1.129, 13.807], [7.726, -0.129, 17.803], [3.676, 6.184, 12.835], [2.023, 5.692, 13.749], [0.598, 7.017, 13.913], [2.652, 1.623, 15.722], [1.866, 4.901, 15.542], [3.213, 3.459, 16.083], [9.37, 5.165, 14.972], [1.19, 10.093, 12.906], [7.864, 0.441, 14.618], [2.977, 0.336, 19.378], [6.733, 1.981, 16.474], [9.73, 3.064, 13.809], [2.032, 3.841, 17.778], [7.515, 7.402, 17.957], [8.091, 3.92, 16.387]]}, "notes_on_the_results": {"known_limit": "Where our DFT code holds a lanthanide's 4f shell in the core, it uses pslibrary's PAW files with an added f projector. That projector was set by agreement with VASP, so a repeat in VASP isn't wholly independent. "}, "run_times": ["melt and quench of 2 cells with the learned potential PET-MAD, 64 runs (166 atoms): 2,540 to 7,335 s each on 4 vCPUs (AMD EPYC, Intel Xeon).", "r²SCAN relaxation in our DFT code, 127 runs (166 atoms): 110 to 2,167 s each on 16 vCPUs (AMD EPYC, Intel Xeon).", "HSE06 single point in our DFT code, 3 runs (166 atoms): 571 to 743 s each on 16 vCPUs (AMD EPYC)."]}